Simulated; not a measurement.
{"formula": "MgW4O12", "space_group": "P1", "property": "piezoelectric response", "method": {"name": "r²SCAN+U (U = 3 eV on W), from the Berry phases and stresses of strained cells, the Born charges and the vibrations at Γ, at 0 K, with those charges from Berry phases, and with the electronic permittivity in HSE06, in its magnetic order", "program": "dft", "known_error": "In our tests of r²SCAN on three crystals like wurtzite, d₃₃ was 2 to 20% from the measured one, and a soft crystal's coefficients, or those whose electrons' and atoms' parts largely cancel, can be much further off; none of those tests was on a magnet."}, "notes": ["The coefficients are the independent ones of one domain, in Voigt's notation, with x along a and y in the plane of a and b. e is for a held strain, and d for a free crystal. Both change sign in the inverted crystal.", "The values leave out spin–orbit coupling.", "The remaining notes are on the crystal's structure and ground state.", "The gap in r²SCAN+U may be too narrow, but a U on Mo or W can also open a gap in a crystal that is really a metal.", "The magnetic orders were compared without spin–orbit coupling, which is strong on W, and can change which is lowest.", "r²SCAN+U can choose the wrong magnetic order, or give one to a crystal that really has none.", "A U can give moments to a compound with one d electron that really has none, as it does the metal SrVO₃, and VO₂, whose ions really pair."], "caution": "Some of these results are doubtful; see the notes after them.", "structure": {"cell": {"a": 5.142, "b": 5.41, "c": 7.443, "alpha": 89.39, "beta": 89.9, "gamma": 90.19}, "sites": [["Mg", "1a", 0.004, -0.0034, 0.0026], ["W", "1a", 0.4913, 0.0405, 0.2688], ["W", "1a", 0.493, 0.0793, 0.757], ["W", "1a", 0.9778, 0.5308, 0.2635], ["W", "1a", 0.9873, 0.564, 0.7566], ["O", "1a", 0.0806, 0.5418, 0.5009], ["O", "1a", 0.1682, 0.2583, 0.1956], ["O", "1a", 0.1739, 0.2553, 0.8222], ["O", "1a", 0.2584, 0.7931, 0.2077], ["O", "1a", 0.2538, 0.7898, 0.8106], ["O", "1a", 0.3926, 0.0664, 0.5051], ["O", "1a", 0.6092, 0.0827, 0.0199], ["O", "1a", 0.6774, 0.3627, 0.3038], ["O", "1a", 0.6825, 0.3824, 0.7226], ["O", "1a", 0.7705, 0.8525, 0.3133], ["O", "1a", 0.7673, 0.8719, 0.7204], ["O", "1a", 0.8966, 0.6132, 0.0198]], "relaxed_in": "r²SCAN+U (U = 3 eV on W)", "starting_structure": "a calculated one from the Materials Project"}, "values": {"largest_longitudinal_e_C_per_m2": 3.46, "largest_longitudinal_d_pC_per_N": 18.5, "largest_shear_d_pC_per_N": 28.0, "size_of_hydrostatic_d_pC_per_N": 6.5, "largest_longitudinal_g_mV_m_per_N": 48.7, "largest_thickness_coupling_k2_percent": 14.9, "largest_shear_thickness_coupling_k2_percent": 14.4, "largest_clamped_film_e31f_C_per_m2": 2.49, "largest_harvesting_figure_GPa": 15.9, "e_C_per_m2": {"e11": -0.3, "e12": 0.18, "e13": 0.42, "e14": 0.32, "e15": -0.13, "e16": -2.48, "e21": -1.29, "e22": -1.87, "e23": 1.93, "e24": 0.05, "e25": -0.07, "e26": 0.8, "e31": -0.49, "e32": -0.73, "e33": 1.04, "e34": -0.22, "e35": 0.13, "e36": 0.03}, "d_pC_per_N": {"d11": -2.3, "d12": 1.5, "d13": 0.3, "d14": 9.6, "d15": -7.4, "d16": -24.6, "d21": -4.2, "d22": -10.0, "d23": 8.0, "d24": -5.2, "d25": 0.7, "d26": 7.7, "d31": -1.7, "d32": -4.5, "d33": 4.4, "d34": -7.2, "d35": 2.9, "d36": 1.0}}, "ground_state": {"method": "r²SCAN+U", "program": "dft", "energy_above_hull_meV_per_atom": 79, "magnetic_order": "antiferromagnetic"}, "notes_on_the_results": {"notes": ["Those differ slightly, which adds to the error of any difference between the runs, and can by itself fail a check.", "Perturbation theory here doesn't take r²SCAN with spin, so the electronic permittivity, on which k² and g rest in part, is HSE06's. The field's k-mesh was a little too coarse. So HSE06's response is corrected by half of the change that PBEsol+U shows from that mesh to a converged one, since HSE06's electronic permittivity changed by about that share in our tests. Uncorrected, the mean electronic permittivity is 10.42. In our tests HSE06's electronic permittivity was 5% below the measured one in MnO, and 7 to 25% below PBEsol+U's in four oxides.", "Elastic constants, with the atoms free and no field: C₁₁ = 185, C₁₂ = 63.0, C₁₃ = 14.4, C₂₂ = 208, C₂₃ = 57.3, C₃₃ = 333, C₄₄ = 51.0, C₅₅ = 59.5 and C₆₆ = 107 GPa, among others.", "The longitudinal e is largest in size along (x, y, z) = (−0.66, 0.74, 0.08), at −3.46 C/m². Of that, +0.19 comes from the electrons with the atoms held, and −3.65 from the atoms' shifts.", "A plate's most nearly longitudinal thickness vibration has a coupling k² of up to 14.9%, with the plate's normal along (x, y, z) = (−0.70, 0.70, 0.16). Along it, the static permittivity with the cell held is 33.3, and the stiffness against stretching is 226 GPa. A shear thickness vibration's k² is up to 14.4%, with the normal along (x, y, z) = (−0.98, 0.05, 0.17). Its motion is along (x, y, z) = (0.11, 0.98, −0.18), with an e of 2.44 C/m² in size and a stiffness at zero field of 106 GPa. The static permittivity along that normal is 37.8.", "In a film that its substrate holds in the plane, the transverse coefficient e₃₁,f, which is the charge on its faces for a stretch in the plane, is up to 2.49 C/m² in size, with the film's normal along (x, y, z) = (0.00, 1.00, 0.03). With that normal, e₃₁,f is +2.49 C/m² for a stretch along (x, y, z) = (0.00, −0.03, 1.00), against −0.71 for one across that. Of the +2.49, −0.16 comes from the electrons with the atoms held, and +2.65 from the atoms' shifts. The harvesting figure e₃₁,f²/ε is up to 15.9 GPa, with the normal along (x, y, z) = (−0.11, 0.99, 0.02), where e₃₁,f is 2.47 C/m² in size and the film's relative permittivity is 43.2.", "In size, the largest longitudinal d is 18.5 pC/N, along (x, y, z) = (−0.62, 0.75, 0.25). The largest voltage coefficient g of a plate with electrodes on its faces, which is d over the free crystal's permittivity, both along its normal, is 48.7 mV m/N, along (x, y, z) = (−0.65, 0.74, 0.18). The largest shear coefficient of any cut is 28.0 pC/N in size, with the field along (x, y, z) = (−0.98, 0.13, 0.18), and the shear in a plane that contains the field. The hydrostatic coefficient, which is the polarisation that an equal pressure on all sides gives, is 6.5 pC/N in size.", "For comparison, the crystal was relaxed again and calculated wholly in PBEsol, with a U of 6.2 eV on W. Its volume there is 0.6% larger. Its gap on the k-mesh is then 1.22 eV. That gives a largest longitudinal e of 3.13 C/m² and d of 17.3 pC/N. That relaxation, and any run in PBEsol with phonons or Berry phases, count in this record's times, but not in its values.", "The remaining notes are on the crystal's structure and ground state.", "In rougher runs, whose k-points may differ, another magnetic order lies only 0.6 meV per magnetic atom above the one that is given, and has a gap in r²SCAN+U that is about 0.3 eV narrower.", "The ground state's band edges weren't searched for again with spin–orbit coupling, so its gap with that may be too wide."]}, "run_times": {"this_property": ["r²SCAN+U finite-difference Γ-point phonons with their ground state (34 atoms, 54 k-points, spin-polarised): 50 min on 16 vCPUs (AMD EPYC).", "r²SCAN+U single point with Berry-phase polarisation, 116 runs (34 atoms, spin-polarised): from 56 s (112 k-points) to 3.4 min (225 k-points) on 16 vCPUs, summing to 3.5 h.", "HSE06 single point (34 atoms, 24 k-points, spin-polarised): 26 min on 16 vCPUs (AMD EPYC).", "HSE06 DFPT permittivity and Born charges with their ground state (34 atoms, 24 k-points, spin-polarised): 84 min on 32 vCPUs (AMD EPYC).", "PBEsol+U single point, 2 runs (34 atoms, 30 k-points, spin-polarised): 27 to 39 s each on 4 vCPUs (AMD EPYC 9R45).", "PBEsol+U search for the lowest filling of the orbitals (34 atoms, 8 k-points, spin-polarised, light settings): 97 s on 4 vCPUs (Intel Xeon 6975P-C).", "PBEsol+U single point, 2 runs (34 atoms, 96 k-points, spin-polarised): 44 to 59 s each on 16 vCPUs (AMD EPYC).", "PBEsol+U single point with band energies, 7 runs (34 atoms, 96 k-points, spin-polarised): from 42 s (bands at 15 k-points) to 84 s (bands at 68 k-points) on 16 vCPUs (AMD EPYC), summing to 7.1 min.", "PBEsol+U DFPT permittivity and Born charges with their ground state (34 atoms, 24 k-points, spin-polarised): 7.5 min on 16 vCPUs (AMD EPYC).", "PBEsol+U DFPT permittivity and Born charges with their ground state (34 atoms, 54 k-points, further k-points of its own for the field's response, spin-polarised): 3.9 min on 16 vCPUs (AMD EPYC).", "PBEsol+U relaxation (34 atoms, 30 k-points, spin-polarised, 10 steps): 84 s on 16 vCPUs (AMD EPYC).", "PBEsol+U DFPT Γ-point phonons, permittivity and Born charges with their ground state (34 atoms, 54 k-points, further k-points of its own for the field's response, spin-polarised): 30 min on 16 vCPUs (AMD EPYC).", "PBEsol+U single point with Berry-phase polarisation, 13 runs (34 atoms, 96 k-points, spin-polarised): 63 to 85 s each on 16 vCPUs (AMD EPYC), summing to 15 min.", "Together these used 140 vCPU-hours."]}}